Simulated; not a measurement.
{"material": "amorphous Be₀.₈Al₀.₂O₁.₁ on monolayer MoS₂", "family": "amorphous insulators on monolayer channels", "design": {"channel": "MoS2", "host": "Be", "guest": "Al", "share": 0.2, "nitrogen": 0}, "what": "one periodic stack of amorphous Be₀.₈Al₀.₂O₁.₁ and monolayer MoS₂, with two interfaces", "formula": "Al16Be64Mo12H8O92S24", "method": "A stack is periodic, with one perfect trigonal prismatic sheet of 12 formula units between the two faces of a film of the insulator. The film was melted and quenched alone by the learned potential PET-MAD, with every mass set to 25 u, and four hydrogens on each face, which extra anions balance (two H₂O in an oxide). Restraints kept it within 21 Å, the anions apart, and each hydrogen on an anion near its face. That potential, with D3's dispersion, laid the sheet on the film and set the stack's height. Then r²SCAN+rVV10 relaxed its atoms for up to about eight steps at Γ, and r²SCAN at one other k-point lined up the sheet and the film's middle by the potentials at their atoms. The insulator's edges are medians over 6 cells of the glass alone, which PET-MAD quenched and r²SCAN relaxed. They are from PBE0 with 1/ε∞ of exact exchange, in one snapshot of PET-MAD's zero-point and 300 K vibrations. The sheet is cut from the 2H crystal, as r²SCAN+rVV10 relaxes that. Its edges are the free sheet's in HSE06, each moved as spin–orbit coupling moves r²SCAN's. The code is our DFT code, but for the crystal, the spin–orbit shifts and the glass's ε∞, which are VASP's.", "check_against_measurements": {"summary": "This method failed its check, against 20 barriers for holes by photoemission on MoS₂ and WS₂ of one or more layers. A change of insulator was 1.31 eV off (root mean square), where 0.5 was allowed and predicting no change gives 1.28. The values were 1.0 eV off, and the worst, one each of TiO₂ and ZnO, 2.5 eV. Three changes of channel on silica were 0.95 eV off, against 0.57. Six conduction edges by internal photoemission were from 0.4 eV too low to 1.4 eV too high. These figures are from before hydrogen was tethered to the anions in the melt. The channel's gap, which the barrier for electrons subtracts, is unchecked, as are the density, the permittivity and the bonds.", "properties": {}}, "caveats": ["The barriers rest on the dipoles of the film's faces, which the potential and the assumed amount of hydrogen set, and the standard errors leave that out. The potential feels no long-range field, and nothing keeps a film unpolarised. So a stack's barriers are for the film's middle, between faces whose own can differ by 2 eV. An insulator that is grown on a sheet may meet it quite differently, and its screening of the sheet's gap isn't included.", "A stack has a gap if r²SCAN gives it over 0.3 eV at its one k-point. The others are averaged in, and the mean is unsound if they are the majority.", "By our own rule, a cell is partly crystallised if its cations' strongest Bragg peak is over half a perfect crystal's. Glassy ones have 0.15 to 0.4 of it, and some lie between.", "The hybrid's gaps of these glasses can miss those of real films by about 2 eV either way. Silica's is 9.9 eV against a measured 8.9 (Afanas'ev and Stesmans, 2000).", "The quick quench leaves defects in some films, such as molecules of water, or silicon with under four anions."], "this_stack": {"electron_barrier_ev": 3.67, "hole_barrier_ev": 2.242, "r2scan_gap_at_one_k_point_ev": 2.034}, "mean_of_all_stacks": {"electron_barrier_ev": 3.667, "hole_barrier_ev": 2.246, "percent_with_a_gap": 100.0}, "partly_crystallised": false, "strongest_bragg_peak_of_the_cations": 0.125, "closest_pair_across_without_hydrogen": {"atoms": "S–O", "angstrom": 2.84}, "hydrogens_on_no_anion": 0, "oxygens_with_two_or_more_hydrogens": 0, "quench_ps": 15.0, "structure_from_learned_potential": {"lattice_angstrom": [[11.0, 0.0, 0.0], [-5.5, 9.526, 0.0], [0.0, 0.0, 25.628]], "sites_fractional": [["Mo", 0.1868, 0.6782, 0.0616], ["S", 0.852, 0.3448, 0.0006], ["S", 0.8535, 0.3446, 0.1219], ["Mo", 0.3544, 0.0113, 0.0618], ["S", 0.0195, 0.6784, 0.0013], ["S", 0.0203, 0.6772, 0.1226], ["Mo", 0.1897, 0.179, 0.0605], ["S", 0.8547, 0.8454, 0.0026], ["S", 0.853, 0.8452, 0.123], ["Mo", 0.3536, 0.5111, 0.061], ["S", 0.0202, 0.1776, 0.0003], ["S", 0.0226, 0.1788, 0.1195], ["Mo", 0.5193, 0.844, 0.0617], ["S", 0.1878, 0.5129, 0.0002], ["S", 0.1868, 0.5112, 0.1217], ["Mo", 0.5202, 0.3442, 0.0616], ["S", 0.1872, 0.0102, 0.0011], ["S", 0.1885, 0.0134, 0.122], ["Mo", 0.6864, 0.6775, 0.0621], ["S", 0.3552, 0.3454, 0.0002], ["S", 0.354, 0.3454, 0.1217], ["Mo", 0.8522, 0.0105, 0.0614], ["S", 0.5209, 0.6784, 0.0009], ["S", 0.5187, 0.6772, 0.1223], ["Mo", 0.6862, 0.1774, 0.0615], ["S", 0.3535, 0.8447, 0.0011], ["S", 0.3531, 0.8442, 0.1224], ["Mo", 0.853, 0.5112, 0.0618], ["S", 0.5201, 0.1777, 0.001], ["S", 0.5209, 0.1784, 0.1225], ["Mo", 0.0206, 0.8446, 0.0625], ["S", 0.6869, 0.5115, 0.0012], ["S", 0.6865, 0.5106, 0.1226], ["Mo", 0.0202, 0.346, 0.0605], ["S", 0.6855, 0.0103, 0.0007], ["S", 0.6861, 0.0109, 0.1222], ["O", 0.1893, 0.2807, 0.764], ["O", 0.8424, 0.9505, 0.6556], ["Be", 0.2047, 0.5763, 0.396], ["O", 0.9666, 0.7458, 0.2559], ["Be", 0.9004, 0.1076, 0.6463], ["O", 0.1969, 0.9661, 0.5528], ["Be", 0.2115, 0.2052, 0.3671], ["Be", 0.8881, 0.5043, 0.5935], ["O", 0.636, 0.9316, 0.5255], ["Be", 0.3114, 0.1026, 0.2949], ["Be", 0.6799, 0.1848, 0.6686], ["O", 0.6895, 0.1633, 0.5815], ["O", 0.9681, 0.2917, 0.7981], ["O", 0.553, 0.0483, 0.6904], ["O", 0.0547, 0.1072, 0.4906], ["O", 0.6512, 0.7736, 0.8242], ["O", 0.8964, 0.9459, 0.2598], ["O", 0.2648, 0.3764, 0.5003], ["O", 0.1867, 0.3054, 0.4019], ["Al", 0.8244, 0.0569, 0.2773], ["O", 0.9744, 0.7643, 0.7898], ["O", 0.9591, 0.4117, 0.5857], ["Be", 0.1154, 0.3112, 0.8085], ["O", 0.6256, 0.3538, 0.463], ["Be", 0.1439, 0.8485, 0.6704], ["Be", 0.3219, 0.4945, 0.6558], ["Be", 0.0936, 0.169, 0.7248], ["Be", 0.984, 0.4254, 0.7714], ["Be", 0.5667, 0.0094, 0.562], ["O", 0.6789, 0.1396, 0.4348], ["O", 0.7785, 0.3373, 0.3744], ["O", 0.8241, 0.8718, 0.4245], ["Be", 0.7799, 0.5828, 0.5403], ["Be", 0.5299, 0.715, 0.7854], ["Al", 0.6434, 0.5791, 0.3641], ["O", 0.6563, 0.029, 0.2533], ["Be", 0.1231, 0.2512, 0.6148], ["O", 0.6572, 0.3102, 0.6574], ["O", 0.3136, 0.2341, 0.3236], ["O", 0.3894, 0.4235, 0.6862], ["O", 0.3696, 0.6234, 0.8091], ["O", 0.3239, 0.5661, 0.4252], ["O", 0.595, 0.0845, 0.3383], ["O", 0.2068, 0.3886, 0.8583], ["Be", 0.7659, 0.9213, 0.8122], ["Be", 0.8255, 0.7401, 0.4558], ["O", 0.4904, 0.5287, 0.8745], ["Be", 0.753, 0.4203, 0.3205], ["Al", 0.9134, 0.3301, 0.2629], ["O", 0.6964, 0.2251, 0.7847], ["O", 0.7127, 0.5503, 0.8394], ["O", 0.7141, 0.6265, 0.4983], ["Al", 0.6148, 0.1596, 0.2733], ["O", 0.9598, 0.172, 0.5853], ["O", 0.0553, 0.4487, 0.3906], ["O", 0.2147, 0.0184, 0.8183], ["Be", 0.6619, 0.6692, 0.864], ["O", 0.9808, 0.7944, 0.4798], ["O", 0.2325, 0.7818, 0.8043], ["O", 0.1971, 0.009, 0.2502], ["O", 0.7558, 0.3319, 0.268], ["O", 0.9293, 0.2015, 0.2261], ["O", 0.8928, 0.2181, 0.3158], ["O", 0.8319, 0.2037, 0.6628], ["O", 0.4781, 0.0302, 0.5133], ["Be", 0.8751, 0.7975, 0.2799], ["Be", 0.9723, 0.074, 0.5432], ["Be", 0.2688, 0.4153, 0.4427], ["Be", 0.3378, 0.3666, 0.7427], ["Al", 0.8305, 0.5855, 0.7896], ["O", 0.9898, 0.8213, 0.6646], ["O", 0.7368, 0.0253, 0.7823], ["Be", 0.8089, 0.1844, 0.7935], ["O", 0.4483, 0.8999, 0.6032], ["Be", 0.9748, 0.3046, 0.687], ["Be", 0.0885, 0.8147, 0.4398], ["O", 0.2125, 0.4293, 0.6049], ["O", 0.2006, 0.6584, 0.597], ["Be", 0.7967, 0.8696, 0.6033], ["O", 0.7408, 0.4417, 0.5642], ["O", 0.9132, 0.5616, 0.3317], ["Be", 0.3208, 0.828, 0.4223], ["Al", 0.3446, 0.4942, 0.5512], ["O", 0.7842, 0.7615, 0.9024], ["Be", 0.4732, 0.2916, 0.4393], ["O", 0.3336, 0.1856, 0.474], ["Al", 0.5801, 0.9904, 0.4709], ["Al", 0.0151, 0.847, 0.5449], ["O", 0.9139, 0.9234, 0.5617], ["Be", 0.1556, 0.9476, 0.3681], ["O", 0.1538, 0.7191, 0.6915], ["Be", 0.5766, 0.7838, 0.5482], ["Be", 0.6551, 0.2705, 0.4205], ["Be", 0.4581, 0.0879, 0.3563], ["Be", 0.7447, 0.8377, 0.369], ["O", 0.9155, 0.6796, 0.5761], ["O", 0.4735, 0.4197, 0.7722], ["Be", 0.4251, 0.9801, 0.6504], ["O", 0.0301, 0.5071, 0.2514], ["O", 0.5077, 0.4723, 0.42], ["Be", 0.0455, 0.3031, 0.396], ["Be", 0.1156, 0.4976, 0.5921], ["O", 0.0566, 0.2233, 0.6747], ["Be", 0.4789, 0.2944, 0.328], ["O", 0.028, 0.445, 0.7128], ["O", 0.4129, 0.6756, 0.5437], ["Be", 0.3597, 0.5238, 0.8516], ["Be", 0.3532, 0.7546, 0.5775], ["Al", 0.7707, 0.1558, 0.3744], ["Al", 0.0443, 0.9477, 0.797], ["Al", 0.5355, 0.4269, 0.8352], ["Al", 0.6215, 0.2787, 0.5887], ["Be", 0.3842, 0.2996, 0.5967], ["Be", 0.2737, 0.0712, 0.603], ["O", 0.6195, 0.4419, 0.3234], ["O", 0.1054, 0.0522, 0.3827], ["O", 0.78, 0.6099, 0.4103], ["O", 0.9187, 0.1608, 0.4086], ["O", 0.9681, 0.544, 0.7933], ["O", 0.2471, 0.8917, 0.4538], ["Be", 0.2453, 0.6867, 0.6556], ["O", 0.4687, 0.8225, 0.7519], ["Al", 0.5747, 0.0124, 0.7569], ["Be", 0.2984, 0.9457, 0.8092], ["O", 0.6874, 0.5771, 0.6509], ["O", 0.7268, 0.5107, 0.7348], ["Be", 0.5594, 0.1812, 0.8129], ["O", 0.4903, 0.2504, 0.8477], ["Be", 0.2899, 0.8041, 0.3255], ["O", 0.2995, 0.9808, 0.3421], ["Be", 0.9458, 0.9225, 0.6866], ["O", 0.471, 0.1796, 0.2802], ["Al", 0.9736, 0.041, 0.4279], ["O", 0.1815, 0.7563, 0.2802], ["Be", 0.8803, 0.6779, 0.6393], ["O", 0.4394, 0.1981, 0.5859], ["O", 0.4655, 0.4631, 0.5845], ["O", 0.573, 0.6813, 0.7288], ["Be", 0.7395, 0.4644, 0.6769], ["Be", 0.0768, 0.7039, 0.7954], ["Be", 0.5865, 0.9457, 0.3091], ["Be", 0.6019, 0.593, 0.6066], ["O", 0.4432, 0.8177, 0.3205], ["O", 0.0252, 0.0126, 0.7353], ["O", 0.7307, 0.9562, 0.337], ["O", 0.0441, 0.7989, 0.3827], ["Be", 0.4684, 0.5872, 0.4152], ["Be", 0.3396, 0.7374, 0.7903], ["Al", 0.323, 0.0306, 0.5012], ["O", 0.8979, 0.547, 0.6558], ["O", 0.2372, 0.7199, 0.3802], ["O", 0.4756, 0.8625, 0.4247], ["O", 0.4585, 0.027, 0.8017], ["Be", 0.1267, 0.8455, 0.2567], ["O", 0.3542, 0.6437, 0.67], ["O", 0.7924, 0.7386, 0.3311], ["O", 0.9169, 0.9644, 0.836], ["Be", 0.0205, 0.5723, 0.6913], ["Be", 0.4847, 0.7865, 0.3739], ["Be", 0.8981, 0.6849, 0.3651], ["Be", 0.2156, 0.2153, 0.4907], ["O", 0.2251, 0.196, 0.6034], ["O", 0.4959, 0.2212, 0.3871], ["Be", 0.8586, 0.2446, 0.5921], ["Be", 0.0175, 0.6395, 0.2824], ["Be", 0.6632, 0.5073, 0.4553], ["O", 0.6508, 0.7445, 0.59], ["Be", 0.4753, 0.7282, 0.7074], ["Al", 0.5765, 0.5282, 0.7149], ["O", 0.5726, 0.7018, 0.3777], ["O", 0.2804, 0.9789, 0.6519], ["Be", 0.9295, 0.4614, 0.3724], ["H", 0.1287, 0.5517, 0.2435], ["H", 0.9355, 0.1913, 0.189], ["H", 0.2273, 0.0487, 0.216], ["H", 0.9816, 0.9899, 0.2394], ["H", 0.8293, 0.7126, 0.9154], ["H", 0.8845, 0.8948, 0.8664], ["H", 0.3888, 0.1819, 0.8446], ["H", 0.1792, 0.3452, 0.892]]}, "structure_after_r2scan": {"lattice_angstrom": [[11.0, 0.0, 0.0], [-5.5, 9.526, 0.0], [0.0, 0.0, 25.628]], "sites_fractional": [["Mo", 0.2758, 0.7018, 0.0594], ["S", 0.9428, 0.3694, 0.9979], ["S", 0.9425, 0.3692, 0.1194], ["Mo", 0.4435, 0.035, 0.0593], ["S", 0.1095, 0.7026, 0.9985], ["S", 0.1092, 0.7015, 0.1207], ["Mo", 0.2769, 0.2023, 0.0591], ["S", 0.9442, 0.8682, 0.999], ["S", 0.9429, 0.8697, 0.1205], ["Mo", 0.4425, 0.5347, 0.0598], ["S", 0.1106, 0.2026, 0.9977], ["S", 0.1099, 0.2019, 0.1196], ["Mo", 0.608, 0.8668, 0.0591], ["S", 0.2769, 0.5356, 0.9983], ["S", 0.2751, 0.5346, 0.1204], ["Mo", 0.6096, 0.3685, 0.0594], ["S", 0.2763, 0.0348, 0.9985], ["S", 0.2775, 0.0362, 0.1202], ["Mo", 0.7756, 0.7022, 0.0596], ["S", 0.4433, 0.3689, 0.9983], ["S", 0.443, 0.3679, 0.1205], ["Mo", 0.9434, 0.0352, 0.0586], ["S", 0.6078, 0.7, 0.9989], ["S", 0.6089, 0.7016, 0.1208], ["Mo", 0.776, 0.2017, 0.0586], ["S", 0.4421, 0.8679, 0.9982], ["S", 0.4425, 0.868, 0.1204], ["Mo", 0.9425, 0.536, 0.0592], ["S", 0.6091, 0.2018, 0.9981], ["S", 0.6104, 0.2018, 0.1202], ["Mo", 0.1099, 0.8687, 0.0599], ["S", 0.7758, 0.536, 0.9984], ["S", 0.7759, 0.5353, 0.1205], ["Mo", 0.1094, 0.3687, 0.0589], ["S", 0.7752, 0.0337, 0.9977], ["S", 0.7755, 0.0337, 0.1188], ["O", 0.1689, 0.2754, 0.7653], ["O", 0.8223, 0.9478, 0.6556], ["Be", 0.1898, 0.571, 0.396], ["O", 0.9508, 0.7389, 0.2547], ["Be", 0.8746, 0.1051, 0.6483], ["O", 0.1796, 0.962, 0.5525], ["Be", 0.1987, 0.1997, 0.3671], ["Be", 0.8681, 0.5012, 0.5939], ["O", 0.6179, 0.9259, 0.5255], ["Be", 0.2971, 0.0968, 0.2932], ["Be", 0.6613, 0.1837, 0.6765], ["O", 0.6772, 0.1637, 0.5785], ["O", 0.9479, 0.2877, 0.7993], ["O", 0.5289, 0.0439, 0.6933], ["O", 0.0387, 0.1046, 0.4908], ["O", 0.6297, 0.772, 0.8277], ["O", 0.8737, 0.9347, 0.2566], ["O", 0.2495, 0.373, 0.5005], ["O", 0.1748, 0.3019, 0.4012], ["Al", 0.8067, 0.0489, 0.2753], ["O", 0.9552, 0.7618, 0.7917], ["O", 0.9413, 0.4109, 0.584], ["Be", 0.0947, 0.3054, 0.8099], ["O", 0.6126, 0.3484, 0.4621], ["Be", 0.1235, 0.845, 0.6717], ["Be", 0.3022, 0.4898, 0.6574], ["Be", 0.0735, 0.1659, 0.7252], ["Be", 0.964, 0.4229, 0.7734], ["Be", 0.5506, 0.0071, 0.5615], ["O", 0.6644, 0.1323, 0.4334], ["O", 0.7643, 0.3303, 0.373], ["O", 0.8086, 0.8674, 0.4237], ["Be", 0.7596, 0.5782, 0.5406], ["Be", 0.5084, 0.7099, 0.7887], ["Al", 0.6275, 0.5728, 0.3631], ["O", 0.6385, 0.0218, 0.2516], ["Be", 0.1032, 0.2477, 0.6156], ["O", 0.6398, 0.3061, 0.6594], ["O", 0.2985, 0.2274, 0.3227], ["O", 0.3699, 0.4197, 0.6885], ["O", 0.3476, 0.6178, 0.8125], ["O", 0.3103, 0.5623, 0.4251], ["O", 0.5791, 0.079, 0.3366], ["O", 0.187, 0.3797, 0.8602], ["Be", 0.7453, 0.9189, 0.8144], ["Be", 0.8087, 0.735, 0.4551], ["O", 0.4712, 0.5252, 0.8775], ["Be", 0.738, 0.4137, 0.3194], ["Al", 0.8983, 0.3222, 0.2606], ["O", 0.6766, 0.2232, 0.7858], ["O", 0.6948, 0.5513, 0.8417], ["O", 0.6964, 0.6207, 0.4973], ["Al", 0.598, 0.1534, 0.2717], ["O", 0.9386, 0.1695, 0.5851], ["O", 0.0409, 0.4432, 0.3902], ["O", 0.1942, 0.0149, 0.8205], ["Be", 0.6446, 0.6686, 0.8667], ["O", 0.9637, 0.7899, 0.4797], ["O", 0.2125, 0.7785, 0.8086], ["O", 0.1827, 0.0015, 0.2487], ["O", 0.7413, 0.3252, 0.2667], ["O", 0.911, 0.1923, 0.2223], ["O", 0.8782, 0.2104, 0.3132], ["O", 0.8069, 0.1936, 0.6715], ["O", 0.4618, 0.0264, 0.5123], ["Be", 0.8575, 0.7896, 0.2783], ["Be", 0.9555, 0.0712, 0.5435], ["Be", 0.2552, 0.4112, 0.4425], ["Be", 0.319, 0.3615, 0.7449], ["Al", 0.8117, 0.5833, 0.7915], ["O", 0.9692, 0.8176, 0.6655], ["O", 0.7144, 0.0207, 0.7842], ["Be", 0.7881, 0.1809, 0.7941], ["O", 0.432, 0.9001, 0.6036], ["Be", 0.9526, 0.2999, 0.69], ["Be", 0.0704, 0.8079, 0.4396], ["O", 0.1929, 0.4261, 0.6057], ["O", 0.1823, 0.6565, 0.5991], ["Be", 0.7789, 0.8671, 0.6032], ["O", 0.7191, 0.4381, 0.5661], ["O", 0.898, 0.5554, 0.3307], ["Be", 0.3034, 0.8218, 0.4222], ["Al", 0.3258, 0.4896, 0.5521], ["O", 0.7677, 0.7632, 0.9057], ["Be", 0.4587, 0.285, 0.4389], ["O", 0.3189, 0.1817, 0.4741], ["Al", 0.5637, 0.9852, 0.4704], ["Al", 0.9973, 0.8432, 0.5448], ["O", 0.8973, 0.9207, 0.5619], ["Be", 0.1426, 0.9417, 0.3687], ["O", 0.134, 0.716, 0.6935], ["Be", 0.5582, 0.7782, 0.5486], ["Be", 0.6419, 0.2646, 0.4195], ["Be", 0.4427, 0.0784, 0.3578], ["Be", 0.7297, 0.8332, 0.3681], ["O", 0.896, 0.6761, 0.5765], ["O", 0.4543, 0.4166, 0.7751], ["Be", 0.4058, 0.9778, 0.6512], ["O", 0.0156, 0.4997, 0.2503], ["O", 0.4925, 0.4659, 0.4187], ["Be", 0.0331, 0.2986, 0.3954], ["Be", 0.0979, 0.4961, 0.5928], ["O", 0.0368, 0.2212, 0.6752], ["Be", 0.4637, 0.2874, 0.3263], ["O", 0.0075, 0.4426, 0.7147], ["O", 0.3936, 0.6714, 0.5453], ["Be", 0.3387, 0.5176, 0.8546], ["Be", 0.3355, 0.7528, 0.5789], ["Al", 0.7567, 0.1485, 0.3728], ["Al", 0.0251, 0.9458, 0.7979], ["Al", 0.5179, 0.425, 0.8378], ["Al", 0.6044, 0.2735, 0.5907], ["Be", 0.3654, 0.2944, 0.598], ["Be", 0.2545, 0.066, 0.6033], ["O", 0.6042, 0.4352, 0.3225], ["O", 0.0935, 0.0471, 0.3838], ["O", 0.7647, 0.6048, 0.4094], ["O", 0.9059, 0.156, 0.4069], ["O", 0.9486, 0.5409, 0.7967], ["O", 0.2294, 0.8864, 0.4531], ["Be", 0.2264, 0.6838, 0.6579], ["O", 0.4453, 0.8157, 0.7549], ["Al", 0.5511, 0.0049, 0.7593], ["Be", 0.2787, 0.9426, 0.8126], ["O", 0.6665, 0.5728, 0.6532], ["O", 0.7081, 0.5072, 0.737], ["Be", 0.5408, 0.1784, 0.8149], ["O", 0.4734, 0.2483, 0.8504], ["Be", 0.274, 0.7981, 0.325], ["O", 0.2855, 0.9738, 0.3414], ["Be", 0.9247, 0.9193, 0.6872], ["O", 0.4553, 0.1752, 0.2767], ["Al", 0.9594, 0.0361, 0.4277], ["O", 0.1661, 0.7494, 0.2794], ["Be", 0.8618, 0.6748, 0.6399], ["O", 0.4219, 0.1934, 0.5881], ["O", 0.4454, 0.4584, 0.5862], ["O", 0.553, 0.6772, 0.7322], ["Be", 0.7205, 0.4613, 0.6785], ["Be", 0.0571, 0.7012, 0.799], ["Be", 0.5697, 0.9393, 0.3082], ["Be", 0.5824, 0.5882, 0.6083], ["O", 0.4275, 0.8107, 0.3199], ["O", 0.0043, 0.009, 0.736], ["O", 0.7151, 0.9517, 0.336], ["O", 0.0284, 0.7928, 0.3822], ["Be", 0.4545, 0.5823, 0.415], ["Be", 0.3174, 0.7319, 0.794], ["Al", 0.3057, 0.0249, 0.5008], ["O", 0.879, 0.5437, 0.6564], ["O", 0.2214, 0.714, 0.38], ["O", 0.4585, 0.8572, 0.4242], ["O", 0.4393, 0.0231, 0.8053], ["Be", 0.1111, 0.8384, 0.2556], ["O", 0.3344, 0.639, 0.6722], ["O", 0.777, 0.733, 0.33], ["O", 0.8976, 0.963, 0.837], ["Be", 0.0005, 0.5695, 0.6927], ["Be", 0.4674, 0.7791, 0.3736], ["Be", 0.883, 0.6791, 0.3642], ["Be", 0.2007, 0.2115, 0.4912], ["O", 0.2049, 0.1916, 0.6033], ["O", 0.4807, 0.2137, 0.3865], ["Be", 0.8438, 0.2449, 0.5825], ["Be", 0.0018, 0.6321, 0.2813], ["Be", 0.6481, 0.5012, 0.4544], ["O", 0.6341, 0.7393, 0.5902], ["Be", 0.4543, 0.7226, 0.7103], ["Al", 0.5572, 0.5246, 0.7172], ["O", 0.5575, 0.6967, 0.377], ["O", 0.2596, 0.9741, 0.6525], ["Be", 0.9151, 0.4553, 0.3716], ["H", 0.1146, 0.545, 0.2431], ["H", 0.883, 0.1699, 0.1863], ["H", 0.2177, 0.0409, 0.2147], ["H", 0.9526, 0.9761, 0.2328], ["H", 0.8181, 0.7158, 0.9148], ["H", 0.8663, 0.8961, 0.868], ["H", 0.3719, 0.18, 0.8473], ["H", 0.1648, 0.3268, 0.8921]]}, "definitions": "The barrier for holes is the channel's valence edge less the insulator's, and that for electrons is the insulator's conduction edge less the channel's. By our own rule, the glass's valence edge passes over one filled level for every 20 anions, which in oxides usually puts it 0.2 to 0.7 eV under the highest, and with nitrogen can put it further. Its conduction edge passes over up to as many empty levels that are spread over fewer than ten atoms.", "run_times": ["r²SCAN and HSE06 on the channel in our DFT code, 2 runs (3 to 12 atoms): 8 to 30 s each on 16 vCPUs (AMD EPYC, Intel Xeon).", "melt, quench and vibrations of the glass with PET-MAD, 6 runs (147 atoms): 2,526 to 6,368 s each on 4 vCPUs (AMD EPYC).", "r²SCAN relaxation of the glass in our DFT code, 6 runs (147 atoms): 114 to 233 s each on 16 vCPUs (AMD EPYC).", "levels of the glass in our DFT code, once with HSE06 and twice with dielectric-dependent PBE0, 6 runs (147 atoms): 139 to 283 s each on 16 vCPUs (AMD EPYC, Intel Xeon).", "melt and quench of the film with PET-MAD, 16 runs (180 atoms): 2,249 to 5,730 s each on 4 vCPUs (AMD EPYC, Intel Xeon).", "relaxation of the sheet on the film with PET-MAD and D3, 16 runs (216 atoms): 363 to 1,248 s each on 4 vCPUs (AMD EPYC).", "r²SCAN+rVV10 relaxation of the stack in our DFT code, 16 runs (216 atoms): 49 to 238 s each on 16 vCPUs (AMD EPYC, Intel Xeon)."]}